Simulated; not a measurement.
{"reaction": "BF3(NH2Me) → BF3 + MeNH2", "what": "Loss of NH2Me from trifluoro(methylamine)boron as a neutral molecule, in the gas", "ligands": {"NH2Me": "methylamine"}, "about": "Each species is calculated as one uncharged molecule in vacuum, in its lowest form found, whatever its form in a real solid, liquid or vapour. Molecules are chosen to fill series, and some have never been made.", "series": ["Loss of NH2Me from MF3(NH2Me) as a neutral molecule, in the gas", "Loss of L from BF3L as a neutral molecule, in the gas", "Loss of NH2Me from B(NH2Me)Z3 as a neutral molecule, in the gas"], "method": {"program": "The DFT code, in Gaussian basis sets, with all electrons and scalar relativity (X2C).", "structures": "Shapes, conformers and spins were searched with the learned potential OrbMol-v2. The lowest few of each spin were then relaxed in PBE0-D3(BJ), which also gave the harmonic vibrations. That used x2c-TZVPPall on C and H, and the energies' basis on other atoms.", "energies": "Single points on those structures, each with a search for lower electronic states, in x2c-TZVPPall (quadruple zeta from K on) with added diffuse functions, and with no counterpoise correction. Open shells are unrestricted, and so is a singlet where that lowers it. Each species has the spin that is lowest in ωB97M-V, which is the main method. ωB97M(2) is a double hybrid.", "CCSD(T)": "On restricted Hartree–Fock orbitals, in x2c-TZVPPall, plus MP2's change on going to x2c-QZVPPall with added diffuse functions. Hf to Hg instead have cc-pwCVTZ-PP and cc-pwCVQZ-PP, with core potentials. The valence is correlated, with any shells just under it, and the rest is frozen. It isn't extrapolated to a complete basis.", "thermal_terms": "An ideal gas at 1 bar, of rigid rotors with PBE0-D3(BJ)'s unscaled harmonic vibrations. The entropy of modes under about 100 cm⁻¹ is damped by Grimme's formula. Only one conformer counts, so entropies and free energies of floppy molecules are rough. All the methods share these terms, and the spin–orbit shift.", "charges_and_bond_orders": "Intrinsic charges and spin populations come from the DFT code's own form of intrinsic atomic orbitals, and bond orders are Wiberg–Mayer indices in similar orbitals.", "spin_orbit_coupling": "Only degenerate radicals' first-order lowering is counted, from their PBE0 orbitals, or for a free atom from the DFT code's built-in PBE atom."}, "check_against_measurements": "On 25 measured binding enthalpies of neutral ligands (mostly CO on transition metals, and amines and ethers on group 13), ωB97M-V is off by a mean of 13 kJ/mol (12%), and misses the marks that were set beforehand. Its changes between like molecules are 52% off, and 23 of the 27 clear ones have the right sign. The other methods' mean errors are PBE0-D3(BJ) 14% (a miss), r²SCAN-D4 17% (a miss), ωB97M(2) 27% (a miss), CCSD(T) 9.9% on 18. CCSD(T)'s leaves out 2 cases with a free Cu atom or opposed spins, withheld by a rule made after this check showed that such values can be far off.", "check_of_the_search": "Of 139 random reactions that were searched again, with 2.5 times the effort and other random starts, 0 of 263 species and 2 of 32 saddles came out over 4 kJ/mol lower. The largest fall in a barrier was 41 kJ/mol (13%). The reaction enthalpies moved by a mean of 0.1 kJ/mol (0.04%). That leaves out 1 whose repeat hadn't ended.", "products_less_reactants": {"enthalpy_at_298_K_kJ_per_mol": {"ωB97M-V": 106.6, "PBE0-D3(BJ)": 108.5, "r²SCAN-D4": 109.9, "ωB97M(2)": 107.2, "CCSD(T)": 105.9}, "agreement": "The 5 values agree on its sign. They span 4 kJ/mol, or 4% of ωB97M-V's.", "its_parts_kJ_per_mol": {"ωB97M-V electronic energy": 116.4, "spin–orbit shift": 0.0, "PBE0-D3(BJ) zero-point energy": -12.8, "heating to 298 K": 3.1}, "PBE0-D3(BJ)_entropy_at_298_K_J_per_mol_K": 160, "ωB97M-V_Gibbs_energy_at_1_bar_kJ_per_mol": {"298 K": 59, "500 K": 26, "700 K": -6}, "D3(BJ)_dispersion's_part_of_PBE0's_value_kJ_per_mol": 7.1}, "the_broken_bond_in_PBE0-D3(BJ)": {"ligand": "NH2Me", "distances_Å": {"B–N": 1.655}, "bond_order": 0.61, "relaxed_force_constant_N_per_m": 167, "ligand's_intrinsic_charge_e": 0.43, "ligand's_Bader_charge_e": 0.12, "electronic_energy_to_part_the_unrelaxed_fragments_kJ_per_mol": 227, "their_relaxation_afterwards_kJ_per_mol": {"the rest": -106, "the ligand": -2}}, "ceilings_on_the_rate": {"method": "A rough ceiling, as no path was searched: the equilibrium constant, times the rate at which the two products would rejoin if every collision of hard spheres 5 Å across did so, and at most kT/h. A barrier to rejoining, a change of spin or the need to line up makes the real rate lower, perhaps by powers of ten. It's the forward rate alone, in the high-pressure limit, so a small molecule at a reactor's pressure can be far slower, and a surface far faster. The rates aren't checked against measurements, and an error of 10 kJ/mol changes one 8-fold at 300 °C. The methods share their entropies, whose error can be tenfold too, and isn't in the spread.", "200 °C": {"log10_of_the_rate_per_s": {"ωB97M-V": 6.5, "PBE0-D3(BJ)": 6.3, "r²SCAN-D4": 6.2, "ωB97M(2)": 6.5, "CCSD(T)": 6.6}, "spread_across_methods_in_powers_of_ten": 0.4, "in_ωB97M-V": {"set_by": "the products' parting", "ΔH_kJ_per_mol": 105, "log10_of_the_prefactor_of_exp(−ΔH/RT)_per_s": 18.2}}, "300 °C": {"log10_of_the_rate_per_s": {"ωB97M-V": 8.6, "PBE0-D3(BJ)": 8.4, "r²SCAN-D4": 8.3, "ωB97M(2)": 8.5, "CCSD(T)": 8.6}, "spread_across_methods_in_powers_of_ten": 0.4, "in_ωB97M-V": {"set_by": "the products' parting", "ΔH_kJ_per_mol": 104, "log10_of_the_prefactor_of_exp(−ΔH/RT)_per_s": 18.0}}, "400 °C": {"log10_of_the_rate_per_s": {"ωB97M-V": 9.9, "PBE0-D3(BJ)": 9.8, "r²SCAN-D4": 9.7, "ωB97M(2)": 9.9, "CCSD(T)": 10.0}, "spread_across_methods_in_powers_of_ten": 0.3, "in_ωB97M-V": {"set_by": "the products' parting", "ΔH_kJ_per_mol": 103, "log10_of_the_prefactor_of_exp(−ΔH/RT)_per_s": 17.9}}}, "species": [{"species": "BF3(NH2Me)", "name": "trifluoro(methylamine)boron", "formula": "CH5BF3N", "spin": "singlet", "starts_relaxed": {"by the learned potential": 32, "by DFT, until clearly higher": 1}, "in_PBE0-D3(BJ)": {"bonds_to_the_centre": [{"ligand": "F", "count": 3, "distances_Å": {"B–F": 1.373}, "bond_order": 0.82, "relaxed_force_constant_N_per_m": 488, "ligand's_intrinsic_charge_e": -0.44}, {"ligand": "NH2Me", "count": 1, "distances_Å": {"B–N": 1.655}, "bond_order": 0.61, "relaxed_force_constant_N_per_m": 167, "ligand's_intrinsic_charge_e": 0.43}], "angles_degrees": {"F–B–F": [114], "F–B–N": [104, 105]}, "centre's_charge_e": {"intrinsic": 0.89, "Bader": 2.44}, "dipole_moment_D": 6.24, "highest_filled_level_eV": -10.03, "orbital_gap_eV": 9.28, "zero_point_energy_kJ_per_mol": 214.3, "entropy_at_298_K_J_per_mol_K": 335, "strongest_harmonic_infrared_bands_[cm⁻¹,km/mol]": [[696, 82], [914, 316], [1228, 245], [1244, 296], [1314, 160]], "atoms_Å": "B 0.000 0.000 0.000; F -1.093 -0.029 -0.831; F 0.631 -1.211 0.127; F -0.230 0.633 1.195; C 2.358 1.155 -0.091; N 1.081 0.967 -0.797; H 2.813 0.179 0.059; H 3.032 1.797 -0.657; H 2.150 1.597 0.880; H 0.620 1.858 -0.954; H 1.231 0.551 -1.711"}}, {"species": "BF3", "name": "boron trifluoride", "formula": "BF3", "spin": "singlet", "starts_relaxed": {"by the learned potential": 16, "by DFT, until clearly higher": 3}, "in_PBE0-D3(BJ)": {"bonds_to_the_centre": [{"ligand": "F", "count": 3, "distances_Å": {"B–F": 1.311}, "bond_order": 0.97, "relaxed_force_constant_N_per_m": 722, "ligand's_intrinsic_charge_e": -0.36}], "angles_degrees": {"F–B–F": [120]}, "centre's_charge_e": {"intrinsic": 1.07, "Bader": 2.48}, "dipole_moment_D": 0.0, "highest_filled_level_eV": -12.24, "orbital_gap_eV": 11.96, "zero_point_energy_kJ_per_mol": 32.9, "entropy_at_298_K_J_per_mol_K": 255, "strongest_harmonic_infrared_bands_[cm⁻¹,km/mol]": [[474, 25], [690, 97], [1481, 890]], "atoms_Å": "B 0.000 0.000 0.000; F -0.401 -1.175 -0.421; F -0.479 1.091 -0.547; F 0.880 0.084 0.968"}}, {"species": "MeNH2", "name": "methylamine", "formula": "CH5N", "smiles": "CN", "spin": "singlet"}], "run_times": ["search over shapes, conformers and spins, with the learned potential OrbMol-v2, 3 runs (4 to 11 atoms): 10 to 33 s each on 4 vCPUs (AMD EPYC, Intel Xeon).", "PBE0-D3(BJ) relaxations and vibrations, in the DFT code, 3 runs (4 to 11 atoms): 16 to 83 s each on 4 vCPUs (AMD EPYC).", "single points in four functionals, with PBE0's charges and bond orders, in the DFT code, 3 runs (4 to 11 atoms): 11 to 86 s each on 4 vCPUs (AMD EPYC).", "CCSD(T) in a triple-zeta basis, and MP2 in a quadruple-zeta one, in the DFT code (11 atoms): 44 s on 16 vCPUs (AMD EPYC).", "CCSD(T) in a triple-zeta basis, and MP2 in a quadruple-zeta one, in the DFT code, 2 runs (4 to 7 atoms): 5 to 6 s each on 4 vCPUs (AMD EPYC).", "PBE0-D3(BJ) single points of the two unrelaxed fragments, in the DFT code (4 atoms): 8 s on 4 vCPUs (AMD EPYC)."]}